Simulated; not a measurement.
{"formula": "C5H8N2S", "space_group": "Cmcm", "property": "orbital make-up of the electronic states", "method": {"name": "r²SCAN+rVV10, with Löwdin's projections of the states", "program": "our DFT code", "known_error": "In our tests on 61 crystals, our DFT code and VASP agreed within 0.05 eV on a centre and 1 point on a share nine times in ten, but another choice of orbitals often changes a share by 10 to 60% of itself, and typically moves a centre by 0.1 eV, or by 0.3 for an early metal's d and 0.7 for a metal's p."}, "notes": ["Our DFT code projects the states on free atoms' orbitals, made orthogonal by Löwdin's method, and our own script averages over energy, so counts and shares are approximate.", "A shell's centre is the mean energy of the middle 80% of its filled states, over all its element's atoms, and its marks are the means around their 10% and 90% points. Its count includes its share of the bonds, so a formally empty shell has one too.", "Energies are from the valence-band top, and states are counted down to −12 eV. A shell may have gaps between its marks, so its centre is a mean and needn't be a level. Weight in a distant band can pull a mark far out, and the centre too.", "The shares of the highest filled and the lowest empty state are means over any states that are degenerate with them. Those within 0.3 eV can differ, since a flatter band nearby can outweigh that state.", "The rest of the states lies in shells that aren't named, such as most elements' outer s, or in no orbital, as between the atoms.", "The remaining notes are on the crystal's structure and ground state.", "In a crystal of molecules, the gap in r²SCAN+rVV10 was typically 35 to 45% narrower than by G₀W₀ in our tests."], "caution": "Some of these results are doubtful; see the notes after them.", "structure": {"cell": {"a": 8.393, "b": 10.968, "c": 6.549}, "sites": [["C", "4c", 0, 0.1231, 0.25], ["C", "8g", 0.0807, 0.9277, 0.25], ["C", "8g", 0.2074, 0.5891, 0.25], ["H", "8g", 0.1323, 0.5083, 0.25], ["H", "8g", 0.1665, 0.8546, 0.25], ["H", "16h", 0.1825, 0.3564, 0.6138], ["N", "8g", 0.1289, 0.0481, 0.25], ["S", "4c", 0, 0.2767, 0.25]], "relaxed_in": "r²SCAN+rVV10", "starting_structure": "a measured one from the Crystallography Open Database"}, "values": {"filled_shells": {"C 2p": {"electrons_per_atom": 2.8, "centre_eV": -6.27, "lower_mark_eV": -9.8, "upper_mark_eV": -2.4}, "H 1s": {"electrons_per_atom": 0.6, "centre_eV": -6.62, "lower_mark_eV": -9.8, "upper_mark_eV": -4.4}, "N 2p": {"electrons_per_atom": 3.0, "centre_eV": -6.63, "lower_mark_eV": -11.0, "upper_mark_eV": -2.1}, "S 3p": {"electrons_per_atom": 4.5, "centre_eV": -1.9, "lower_mark_eV": -5.3, "upper_mark_eV": -0.4}}, "shares_within_0.3_eV_of_the_valence_band_top_percent": {"S 3p": 49, "C 2p": 33, "N 2p": 16, "H 1s": 1, "the rest": 1}, "shares_within_0.3_eV_of_the_conduction_band_bottom_percent": {"C 2p": 46, "N 2p": 26, "S 3p": 11, "H 1s": 7, "the rest": 10}, "shares_of_the_highest_filled_state_percent": {"S 3p": 39, "C 2p": 39, "N 2p": 19, "H 1s": 1, "the rest": 1}, "shares_of_the_lowest_empty_state_percent": {"C 2p": 46, "N 2p": 26, "S 3p": 11, "H 1s": 7, "the rest": 9}}, "ground_state": {"method": "r²SCAN+rVV10", "program": "our DFT code", "energy_above_hull_meV_per_atom": 170, "magnetic_order": "none"}, "notes_on_the_results": {"notes": ["What a shell has below the lowest energy that is counted, as in the 2s bands of N, O and F, is left out, so its count can be short. That limit may run through a band here, so the marks and centres of N 2p may depend on it.", "The remaining notes are on the crystal's structure and ground state.", "Its volume ends 7% smaller than in the measured structure from which it began. The calculation leaves out thermal and zero-point expansion."]}, "run_times": {"this_property": ["Our DFT code, r²SCAN+rVV10 single point with density of states (32 atoms, 4×4×4 k-mesh, 9×9×9 k-mesh for the density of states): 22 s on 16 vCPUs (AMD EPYC)."]}}